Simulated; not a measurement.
{"formula": "Li2O", "space_group": "Fm-3m", "property": "phonon-limited carrier mobility", "of": {"carriers": "electrons"}, "method": {"name": "Iterated Boltzmann equation with all phonons and electron–phonon matrix elements in PBEsol at the structure given, dipoles and quadrupoles included, on bands that our own script fitted to HSE06's, without spin–orbit coupling", "program": "ABINIT 10.8.3, and our DFT code for HSE06's bands", "known_error": "It leaves out defects, dopants, polarons and two-phonon scattering, and in our tests ten mobilities of crystals without oxygen came out 0.7 to 3.2 times those measured, and those of KTaO₃'s and anatase's electrons, which lie in bands of d states, five and eight times."}, "notes": ["The remaining notes are on the crystal's structure and ground state.", "The gap in r²SCAN is typically 20 to 30% too narrow, by our tests."], "values": {"drift_mobility_300K_cm2_per_V_s": 200, "weighted_mobility_300K_cm2_per_V_s": 230, "diffusion_coefficient_300K_cm2_per_s": 5.2, "momentum_relaxation_time_300K_fs": 59, "acoustic_branches_share_of_resistance_to_nearest_5_percent": 0, "conductivity_mass_300K_in_electron_masses": 0.51, "density_of_states_mass_of_all_valleys_300K_in_electron_masses": 1.1, "effective_density_of_states_300K_1e19_per_cm3": 2.8, "modelled_seebeck_coefficient_at_1e18_per_cm3_300K_microvolt_per_K": -460, "modelled_highest_power_factor_300K_microwatt_per_cm_K2": 29, "electronic_permittivity": 2.7, "static_permittivity": 7.0, "highest_phonon_energy_meV": 91}, "structure": {"cell": {"a": 4.573}, "sites": [["Li", "8c", 0.25, 0.25, 0.25], ["O", "4a", 0, 0, 0]], "relaxed_in": "r²SCAN", "starting_structure": "a measured one from the Crystallography Open Database"}, "measured": ["The measured static permittivity is 8.06, by infrared reflectivity, on a single crystal (quoted by Shannon et al., American Mineralogist, 1992).", "The measured electronic permittivity is 2.68, on a single crystal (quoted by Sony and Shukla, arXiv:0801.3308, 2008).", "A static permittivity can change greatly with temperature where a phonon is soft."], "ground_state": {"method": "r²SCAN", "program": "our DFT code", "energy_above_hull_meV_per_atom": 0, "magnetic_order": "none"}, "notes_on_the_results": {"notes": ["The electrons lie in three valleys at X. The band's next minimum is 0.51 eV further from the gap, in one valley at Γ.", "The permittivities are PBEsol's, with its gap widened by 1.74 eV, as much as HSE06 widens it between PBEsol's edges. 1/ε∞ − 1/ε₀, together with the polar phonons' energy, sets how strongly those of long wavelength scatter. At shorter wavelengths the scattering keeps more of PBEsol's own screening.", "The Seebeck coefficient and the power factor are from a model with these carriers alone, in which the conductivity is a power of the energy, fitted to the Boltzmann equation's solution. The power factor is the highest within the doping that the model covers, at about 4 × 10¹⁹ per cm³. The model leaves out scattering by dopants, screening by their carriers, and phonon drag. In our tests on 19 samples of seven crystals, within the doping that it covers, it gave 0.3 to 1.4 times the measured Seebeck coefficients, and typically 0.8 times. It gave 1.2 to 6 times four measured power factors. Whether a crystal with so wide a gap can be doped that far isn't calculated.", "With PBEsol's own bands (conductivity mass 0.52 mₑ) and electronic permittivity (2.9), the mobility would be about the same. With a third as many wavevectors for the carriers, the mobility is 3% higher."]}, "run_times": {"this_property": ["ABINIT, PBEsol search for band valleys with its ground state (3 atoms): 36 s on 32 vCPUs (AMD EPYC).", "ABINIT, PBEsol DFPT electron–phonon coupling with its ground state and iterative Boltzmann mobilities (3 atoms, 5×5×5 q-mesh, k-meshes up to 56×56×56 near the band edge): 5.2 min on 60 vCPUs (Intel Xeon)."]}}